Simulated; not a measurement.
{"formula": "SrCO3", "space_group": "P2_1/m", "property": "orbital make-up of the electronic states", "method": {"name": "r²SCAN, with Löwdin's projections of the states", "program": "our DFT code", "known_error": "In our tests on 61 crystals, our DFT code and VASP agreed within 0.05 eV on a centre and 1 point on a share nine times in ten, but another choice of orbitals often changes a share by 10 to 60% of itself, and typically moves a centre by 0.1 eV, or by 0.3 for an early metal's d and 0.7 for a metal's p."}, "notes": ["Our DFT code projects the states on free atoms' orbitals, made orthogonal by Löwdin's method, and our own script averages over energy, so counts and shares are approximate.", "A shell's centre is the mean energy of the middle 80% of its filled states, over all its element's atoms, and its marks are the means around their 10% and 90% points. Its count includes its share of the bonds, so a formally empty shell has one too.", "What a shell has below the lowest energy that is counted, as in the 2s bands of N, O and F, is left out, so its count can be short.", "Energies are from the valence-band top, and states are counted down to −12 eV. A shell may have gaps between its marks, so its centre is a mean and needn't be a level. Weight in a distant band can pull a mark far out, and the centre too.", "The shares of the highest filled and the lowest empty state are means over any states that are degenerate with them. Those within 0.3 eV can differ, since a flatter band nearby can outweigh that state.", "The rest of the states lies in shells that aren't named, such as most elements' outer s, or in no orbital, as between the atoms. Most metals' empty p shells aren't projected on, so their neighbours' counts and shares take in part of that weight.", "The empty d shell of Sr is projected on for the shares, and not for the counts.", "The d shell of Sr is wide enough to take in part of the neighbours' states, so its weight in the filled states can be too high.", "The remaining notes are on the crystal's structure and ground state.", "The gap in r²SCAN is typically 20 to 30% too narrow, by our tests."], "caution": "The crystal's structure or ground state is in some doubt; see the notes after the results.", "structure": {"cell": {"a": 4.298, "b": 5.081, "c": 6.419, "beta": 108.22}, "sites": [["Sr", "2e", 0.1082, 0.25, 0.2723], ["C", "2e", 0.5013, 0.25, 0.746], ["O", "2e", 0.8029, 0.25, 0.8683], ["O", "4f", 0.3554, 0.0307, 0.6785]], "relaxed_in": "r²SCAN", "starting_structure": "a guess, made by putting other elements into another crystal's structure, and relaxing or resizing it with learned potentials"}, "values": {"filled_shells": {"C 2p": {"electrons_per_atom": 1.4, "centre_eV": -6.0, "lower_mark_eV": -6.4, "upper_mark_eV": -5.6}, "O 2p": {"electrons_per_atom": 4.9, "centre_eV": -3.13, "lower_mark_eV": -6.9, "upper_mark_eV": -0.8}}, "shares_within_0.3_eV_of_the_valence_band_top_percent": {"O 2p": 98, "Sr 4d": 1, "the rest": 1}, "shares_within_0.3_eV_of_the_conduction_band_bottom_percent": {"C 2p": 34, "Sr 4d": 33, "O 2p": 19, "the rest": 14}, "shares_of_the_highest_filled_state_percent": {"O 2p": 100}, "shares_of_the_lowest_empty_state_percent": {"Sr 4d": 42, "C 2p": 33, "O 2p": 17, "the rest": 8}}, "ground_state": {"method": "r²SCAN", "program": "our DFT code", "energy_above_hull_meV_per_atom": 18, "magnetic_order": "none"}, "notes_on_the_results": {"notes": ["The remaining notes are on the crystal's structure and ground state.", "The crystal's relaxation moved far from the starting structure.", "The crystal's relaxation began in space group P-1 with 20 atoms in the primitive cell, and ended within 0.03 Å of the higher symmetry of space group P2_1/m.", "The crystal lies 18 meV per atom above another structure of this formula, a measured one (COD 9008198) in space group Pnma."]}, "run_times": {"this_property": ["Our DFT code, r²SCAN single point with density of states, 2 runs (10 atoms, 120 k-points, 1,386-point k-mesh for the density of states): 14 to 23 s each on 16 vCPUs.", "Of these, the runs added for the analysis of the shells (methods run: r²SCAN) used 3.7 vCPU-minutes.", "Of these, the runs added for the analysis of the band edges (methods run: r²SCAN) used 6.1 vCPU-minutes.", "A calculation may also rest on runs that weren't added for it."]}}